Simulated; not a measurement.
{"formula": "Cs2Ag2PdBr6", "space_group": "C2/m", "property": "spin–orbit splittings at the band edges", "method": {"name": "r²SCAN with spin–orbit coupling", "program": "dft", "known_error": "In our tests on 11 semiconductors with no atom heavier than tellurium, r²SCAN's split-off energies were typically 5% under the measured ones (in Carrier and Wei, arXiv:cond-mat/0403409), while its gaps are usually too narrow, and its spin splittings have had only one test against measurement (Sakano et al., arXiv:1205.3005)."}, "notes": ["The bands, and so the gap, were made self-consistent with spin–orbit coupling, with no atom moved.", "The crystal has an inversion, which with time reversal keeps every level twofold, so no band's spins are split.", "Coordinates of k are in the reciprocal axes of the conventional cell.", "The remaining notes are on the crystal's structure and ground state.", "r²SCAN+rVV10 puts Cu's and Ag's filled d levels too high, so such a compound's gap is typically 1 to 2 eV too narrow, and can close."], "values": {"r²SCAN_gap_without_the_coupling_eV": 1.47, "r²SCAN_gap_with_the_coupling_eV": 1.46, "valence_top_at": "Γ", "conduction_bottom_at": "near k = (0.04, 0.46, −0.5)", "valence_spin_splitting_meV": 0, "valence_spin_splitting_coefficient_α_eV_Å": 0, "conduction_spin_splitting_meV": 0, "conduction_spin_splitting_coefficient_α_eV_Å": 0}, "structure": {"cell": {"a": 15.837, "b": 7.481, "c": 5.949, "beta": 97.45}, "sites": [["Cs", "4i", 0.1932, 0, 0.7413], ["Ag", "4i", 0.4736, 0, 0.2444], ["Pd", "2a", 0, 0, 0], ["Br", "4i", 0.315, 0, 0.2838], ["Br", "8j", 0.0816, 0.2279, 0.2305]], "relaxed_in": "r²SCAN+rVV10", "starting_structure": "a calculated one from the Alexandria database"}, "ground_state": {"method": "r²SCAN+rVV10", "program": "dft", "energy_above_hull_meV_per_atom": 22, "magnetic_order": "none"}, "notes_on_the_results": {"notes": ["Without the coupling, neither edge is a threefold level that lies clear of the other bands, so no split-off energy is given."]}, "run_times": {"this_property": ["r²SCAN single point, 2 runs (11 atoms): 7 s (30 k-points) and 12 s (120 k-points) on 4 vCPUs (AMD EPYC).", "r²SCAN single point with band energies (11 atoms, 30 k-points, bands at 68 k-points): 13 s on 16 vCPUs (Intel Xeon).", "r²SCAN single point with band energies, 2 runs (11 atoms, 30 k-points): 13 s (bands at 30 k-points) and 16 s (bands at 42 k-points) on 4 vCPUs (AMD EPYC).", "r²SCAN+SOC single point with band energies (11 atoms, 30 k-points, with a search for the band edges over many further k-points): 15 s on 16 vCPUs (Intel Xeon).", "Together these used 11 vCPU-minutes."]}}